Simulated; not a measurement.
{"formula": "Ba5Sb8S17", "space_group": "C2/c", "property": "Mössbauer parameters", "of": {"nucleus": "121Sb"}, "method": {"name": "r²SCAN+rVV10", "program": "dft", "known_error": "In our tests its isomer shifts missed 16 measured ones by 0.5 mm/s on average, and its quadrupole couplings missed 83 measured ones of various elements, three of them Sb's, by 10% in the median."}, "notes": ["The parameters are for atoms at rest. Velocities are for the γ ray of 37.13 keV. The coupling is eQVzz, for the ground level's tabulated quadrupole moment Q of −543 mb (Stone, IAEA, INDC(NDS)-0833, 2021). A site's number counts its element's sites in the structure's order.", "The isomer shift is against InSb, from the density at the nucleus by a straight line that is fitted to the measured shifts of 16 sites. In our tests that line put InSb itself at +0.47 mm/s, and not at zero. How well it ranks similar crystals hasn't been tested.", "Spin–orbit coupling is left out, which can move the gradients at and beside Sb. In our tests it moved some heavy elements' by next to nothing, and Bi's in Bi₂Se₃ by over half.", "The remaining notes are on the crystal's structure and ground state.", "The gap in r²SCAN+rVV10 is typically 20 to 30% too narrow, by our tests."], "values": {"sites": {"Sb1": {"isomer_shift_mm_per_s": -5.65, "quadrupole_coupling_mm_per_s": 9.84, "Vzz_1e21_V_per_m2": -22.4, "asymmetry": 0.5, "Vzz_axis": "at 33° to its shortest bond (to S)"}, "Sb2": {"isomer_shift_mm_per_s": -5.42, "quadrupole_coupling_mm_per_s": 10.23, "Vzz_1e21_V_per_m2": -23.3, "asymmetry": 0.63, "Vzz_axis": "at 37° to its shortest bond (to S)"}, "Sb3": {"isomer_shift_mm_per_s": -4.14, "quadrupole_coupling_mm_per_s": 12.43, "Vzz_1e21_V_per_m2": -28.4, "asymmetry": 0.37, "Vzz_axis": "at 38° to its shortest bond (to S)"}, "Sb4": {"isomer_shift_mm_per_s": -4.81, "quadrupole_coupling_mm_per_s": 10.18, "Vzz_1e21_V_per_m2": -23.2, "asymmetry": 0.19, "Vzz_axis": "at 37° to its shortest bond (to S)"}}, "mean_isomer_shift_mm_per_s": -5.01}, "structure": {"cell": {"a": 14.022, "b": 12.102, "c": 20.166, "beta": 104.75}, "sites": [["Ba", "4e", 0, 0.2088, 0.25], ["Ba", "8f", 0.2241, 0.3669, 0.8093], ["Ba", "8f", 0.2238, 0.0778, 0.935], ["Sb", "8f", 0.0104, 0.4689, 0.9058], ["Sb", "8f", 0.019, 0.1906, 0.0364], ["Sb", "8f", 0.0503, 0.1266, 0.672], ["Sb", "8f", 0.2253, 0.3184, 0.4162], ["S", "4e", 0, 0.73, 0.25], ["S", "8f", 0.0985, 0.4145, 0.5019], ["S", "8f", 0.1133, 0.421, 0.3258], ["S", "8f", 0.1131, 0.3051, 0.1307], ["S", "8f", 0.1177, 0.1491, 0.4003], ["S", "8f", 0.1227, 0.0224, 0.0648], ["S", "8f", 0.1302, 0.3132, 0.9366], ["S", "8f", 0.1446, 0.0162, 0.7649], ["S", "8f", 0.1745, 0.2679, 0.6586]], "relaxed_in": "r²SCAN+rVV10", "starting_structure": "a calculated one from the Open Quantum Materials Database"}, "ground_state": {"method": "r²SCAN+rVV10", "program": "dft", "energy_above_hull_meV_per_atom": 30, "magnetic_order": "none"}, "notes_on_the_results": {"notes": ["By Löwdin's projections, Sb2's valence shell holds 1.82 s and 2.39 p electrons, of which the p orbital along the axis of Vzz holds 0.93 electrons, and the two across it 0.73 each on average; Sb3's valence shell holds 1.76 s and 2.45 p electrons, of which the p orbital along the axis of Vzz holds 0.98 electrons, and the two across it 0.73 each on average; Sb4's valence shell holds 1.79 s and 2.42 p electrons, of which the p orbital along the axis of Vzz holds 0.94 electrons, and the two across it 0.74 each on average. These counts move charge from anions to cations, so they compare only between sites with like neighbours, and to about 0.03 electron. In our tests such counts followed large changes of a gradient, but not always those of about 10%. In a few test crystals an s electron was worth about −19 mm/s of shift, and a p electron +1."]}, "run_times": {"this_property": ["r²SCAN+rVV10 single point with electric field gradients (60 atoms, 24 k-points): 76 s on 16 vCPUs (Intel Xeon).", "r²SCAN+rVV10 single point (60 atoms, 24 k-points): 3.1 min on 16 vCPUs (Intel Xeon).", "Together these used 70 vCPU-minutes."]}}